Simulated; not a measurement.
{"formula": "V3Rh3Ir2", "space_group": "Immm", "property": "magnetocrystalline anisotropy and orbital moments", "method": {"name": "r²SCAN with spin–orbit coupling, in the projected form, by second variation, summed by tetrahedra", "program": "dft", "known_error": "On 20 ferromagnetic metals in our tests, given their measured structures and orders, it had the measured easy direction for 16 and the anisotropy constant within a factor of two for 10, but another order can reverse its sign. r²SCAN has no unique form for spins that can tilt. On 60 random magnets with small cells, in the DFT code but with smearing, older PAW data and coarser k-meshes, the spin–orbit part in its multicollinear form, which we trust less, differed from the projected form's by a median of 21%, and had the other sign for 6. In the projected form, second variation came within 10% of self-consistent runs for 56 of the 58 of those that had both."}, "notes": ["The anisotropy field is 2K/M, the magnetic hardness is √(K/μ₀M²), and the bound on the energy product is for a coercivity as large as that field.", "With so heavy an element, second variation can be a third off a self-consistent result.", "The anisotropy is for 0 K, and includes the dipolar energy. We haven't tested the orbital moments against measurements.", "An element's sites are numbered as they come in the structure.", "The remaining notes are on the crystal's structure and ground state.", "r²SCAN can give a metal moments that are too large, or that the real one lacks, and can choose the wrong order."], "caution": "The crystal's structure or ground state is in some doubt; see the notes after the results.", "values": {"anisotropy_constant_MJ_per_m3": 0.6, "anisotropy_energy_meV_per_magnetic_atom": 0.41, "easy_axis": "c", "hard_axis": "a", "direction_is_clear_of_the_k_point_error": true, "anisotropy_field_T": 7.5, "magnetic_hardness_parameter": 4.33, "bound_on_the_energy_product_kJ_per_m3": 8, "spin_magnetisation_T": 0.2, "orbital_moments_μB": {"spins along c": {"V1": -0.012, "V2": 0.007, "Rh1": 0.005, "Rh2": 0.003, "Ir": 0.009}, "spins along b": {"V1": 0.007, "V2": -0.001, "Rh1": 0.004, "Rh2": 0.005, "Ir": 0.021}}}, "structure": {"cell": {"a": 3.68, "b": 3.893, "c": 15.357}, "sites": [["V", "2a", 0, 0, 0], ["V", "4j", 0.5, 0, 0.3669], ["Rh", "2c", 0.5, 0.5, 0], ["Rh", "4j", 0.5, 0, 0.1212], ["Ir", "4i", 0, 0, 0.2541]], "relaxed_in": "r²SCAN", "starting_structure": "a calculated one from the Alexandria database"}, "ground_state": {"method": "r²SCAN", "program": "dft", "energy_above_hull_meV_per_atom": 87, "magnetic_order": "ferromagnetic", "kind_of_order_is_decided_in_this_method": false}, "notes_on_the_results": {"notes": ["Spin–orbit coupling is added to the collinear state by second variation. In r²SCAN the spin moments within atomic spheres are V1 1.04, V2 0.40, Rh2 −0.03, Ir −0.07 μB. The magnetic atoms are taken to be those of V1.", "The easiest direction is c. Spins along b cost 0.41 meV per magnetic atom more, and along a, the hardest, 0.66. The barrier between the first two is K = 0.60 MJ/m³, to within about 0.09 from the k-points and how they are summed.", "In meV per magnetic atom, the energy along b less that along c is made of +0.53 from spin–orbit coupling in second variation with smearing, −0.12 from removing the smearing and −0.01 from the dipolar fields between the atoms (without a sample's shape). Half the change in each element's spin–orbit energy is V +0.05, Rh +0.17, Ir +0.30. That splits what two elements cause together equally between them, and would add up to the first part if second order were exact.", "Orbital moments are means over a site's atoms, projected on orthogonalised (Löwdin) atomic orbitals, in second variation, and positive where parallel to the atom's spin.", "The dipolar part is summed over the spin density of the run without spin–orbit coupling. It leaves out each atom's field on itself, taking an atom to be all the points that lie nearest to it.", "In its projected form, r²SCAN sees the spin density only along the direction that is being tested, so a tilt of the spins away from that direction has no exchange field.", "The finest k-mesh has 12,960 points. The directions' energies are summed on it by tetrahedra, which have no smearing but converge more slowly with the k-mesh. The density, the spin and orbital moments and the elements' shares have a Gaussian smearing of 0.1 eV. The PAW data and the cutoff, of 627 eV, are the defaults of the DFT code.", "The remaining notes are on the crystal's structure and ground state.", "The magnetic order is undecided, since the lowest states are too close to rank with confidence."]}, "run_times": {"this_property": ["r²SCAN single point (8 atoms, 480 k-points, spin-polarised): 54 s on 8 vCPUs (Intel Xeon).", "NumPy and SciPy, dipolar sum over the spin density: 3 s on 8 vCPUs (Intel Xeon).", "r²SCAN single point with force-theorem magnetic anisotropy, continued from the converged state, 2 runs (8 atoms, 480 k-points, spin-polarised): 3.6 min (3,840-point k-mesh for the non-self-consistent bands) and 7.8 min (12,960-point k-mesh for the non-self-consistent bands) on 8 vCPUs (Intel Xeon).", "Together these used 99 vCPU-minutes."]}}